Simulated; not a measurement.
{"formula": "TiNbMn", "space_group": "I4mm", "property": "electric field gradients and quadrupole couplings", "method": {"name": "r²SCAN", "program": "dft", "known_error": "In our tests on 74 crystals, 83 quadrupole couplings of various elements lay typically 10% from the measured ones, and within 25% four times in five, though small ones can be far off."}, "notes": ["The gradients are for atoms at rest. Vzz is the tensor's principal value of largest size. A coupling is the size of eQVzz/h, for the isotope's tabulated quadrupole moment Q (Stone, IAEA, INDC(NDS)-0833, 2021)."], "caution": "Some of these results are doubtful; see the notes after them.", "structure": {"cell": {"a": 3.04, "c": 9.662}, "sites": [["Ti", "2a", 0, 0, 0], ["Nb", "2a", 0, 0, 0.3039], ["Mn", "2a", 0, 0, 0.6517]], "relaxed_in": "r²SCAN", "starting_structure": "a guess, made by putting other elements into a known structure and scaling its cell"}, "values": {"sites": {"Ti": {"Vzz_1e21_V_per_m2": 0.33, "asymmetry": 0.0, "isotope": "49Ti", "quadrupole_coupling_size_MHz": 1.98, "highest_NQR_line_MHz": 0.424}, "Nb": {"Vzz_1e21_V_per_m2": 0.33, "asymmetry": 0.0, "Vzz_axis": "along c", "isotope": "93Nb", "quadrupole_coupling_size_MHz": 2.52, "highest_NQR_line_MHz": 0.42}, "Mn": {"Vzz_1e21_V_per_m2": -0.46, "asymmetry": 0.0, "isotope": "55Mn", "quadrupole_coupling_size_MHz": 3.7, "highest_NQR_line_MHz": 1.11}}}, "ground_state": {"method": "r²SCAN", "program": "dft", "energy_above_hull_meV_per_atom": 68, "magnetic_order": "none"}, "notes_on_the_results": {"notes": ["By Löwdin's projections, Nb's d orbitals hold 4.50 electrons, and dxy + dx²−y² − (dxz + dyz)/2 − dz² is −0.01, with z along the axis of Vzz. These counts move charge from anions to cations, so they compare only between sites with like neighbours, and to about 0.03 electron. A positive imbalance makes Vzz more positive, but uneven p orbitals, which aren't counted, often outweigh it.", "At Ti and Mn, a coarser mesh of k-points may change the gradient by up to a quarter, or by 0.04 × 10²¹ V/m² where it is small."]}, "run_times": {"this_property": ["r²SCAN single point with electric field gradients (3 atoms, 24,696 k-points): 19 s on 16 vCPUs (AMD EPYC).", "r²SCAN single point with electric field gradients (3 atoms, 9,000 k-points): 27 s on 4 vCPUs (AMD EPYC).", "r²SCAN single point (3 atoms, 6,561 k-points): 25 s on 4 vCPUs (AMD EPYC).", "Together these used 8.5 vCPU-minutes."]}}